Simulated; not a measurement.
{"material": "amorphous SiO₂/largely crystalline HfO₂ with an oxide layer of B, at 10.9×10¹⁴ cations/cm²", "family": "thinner and thicker dipole layers between amorphous silica and largely crystalline hafnia", "design": {"dopant": "B", "codopant": null, "share": 50, "cations": 12}, "added_cations_1e14_per_cm2": {"B": 10.88}, "method": "Learned potentials made this structure. NEP89 quenched the two films, and PET-MAD relaxed them, and then, with every mass set to 25 u, melted the middle of the stack at 5000 K, held it at 3200 K for 4.5 ps, cooled it to 1400 K in 9 ps and then to 100 K, and relaxed it. r²SCAN at 500 eV (PAW, Γ point, dipole correction) then relaxed it for up to 12 steps, towards 0.12 eV/Å. Atoms tagged 0 stayed where the potentials put them, and those tagged 2 moved as one body. The undoped stacks' and crystalline oxides' values were calculated beforehand in the DFT code, with the same PAW files. A threshold shift is the vacuum step of a blank, which is the same stack with a layer of HfO₂, less this stack's. The blank's layer has as many cations as this one. What HSE06 adds to the blank is taken from a blank with eight. No cell was tested for whether bonds still join the silica to the hafnia.", "check_against_measurements": "At this dose the method failed its check. With La, Al and Y, mean shifts from the blank were 0.37 V off, where predicting no shift gives 0.29, though the three came out in the measured order. From the stack with no layer, which wasn't the check's zero, they were 0.20 V off. The measured values were interpolated or scaled from other doses, and the other elements and quantities are unchecked at this one. No measured shift was compared for B.", "limits": "There is no silicon channel, gate metal or fixed charge, and the layer was put at the interface by hand. The potentials have no explicit long-range electrostatics. PET-MAD's energies favour large dipoles more than r²SCAN's do, so it probably exaggerates differences between layers. The slab's free faces can set its gap. The melt's height is fixed by an assumed volume for each oxide, which the added thickness mostly repeats.", "note": "This is one small glass. Its step scatters from glass to glass by 0.6 to 1.2 V, depending on the layer, so only the mean of many is a prediction. A state's shares are as the DFT code divides it among the atoms, and another division would give other shares.", "zero_of_the_shifts": "The blank only adds HfO₂ to HfO₂, which should shift nothing, yet its vacuum step lies 0.41 ± 0.05 V from that of the stack with no layer, for an unknown cause. So the zero of these shifts is unsure by about that much, and those from the blank were mostly more negative than the measured ones. This layer's mean shift is negative from the blank and positive from the stack with no layer, so the calculation doesn't show which way it moves a threshold.", "threshold_shift_of_all_cells_V": {"mean": -0.184, "standard_error": 0.105, "cells": 127, "mean_from_the_stack_with_no_layer": 0.22}, "r2SCAN": {"vacuum_step_hafnia_less_silica_eV": -3.849, "slab_gap_eV": 1.703, "highest_filled_state_shares": {"O": 0.95, "Si": 0.05, "Hf": 0.0, "B": 0.0}, "lowest_empty_state_shares": {"O": 0.38, "Si": 0.0, "Hf": 0.61, "B": 0.01}, "threshold_shift_V": 1.926, "largest_force_left_eV_per_angstrom": 0.698, "dopants": {"B": {"effective_coordination_number": 3.05, "oxygen_bond_angstrom": 1.372, "share_of_its_oxygens_on_Si": 0.3, "share_of_its_oxygens_on_Hf": 0.47}}, "Si_O_Si_bridges": 43, "oxygens_on_one_Si": 11, "O_O_bonds": 0}, "structure_from_the_learned_potentials": {"cell_angstrom": [10.5, 10.5, 30.0], "elements": "O O O O O O Si O Si Si Si O O O O O Si Si Si O O O O O O Si Si Si O O O Si O O O O Si O O O O Si O O O O Si Si O O Si Si O O Si O O O O O Si Si Si Si O O O Si O O O Si O O Hf O O Hf Hf Hf O O O Hf O O O O Hf O O O Hf O O Hf O O O O Hf O Hf O O Hf O O O O O O Hf Hf Hf O Hf Hf O O O Hf Hf O Hf O O O Hf O Hf O O O O O O O O Hf Hf O O Hf O O O O B B B O O B B O O O O B O B O O B B B O B B O O O O", "tags": "010001100100101110101101100111011110100001101111011100001100000110101010222211121121122122122121222111221222211122111111122211121211212121222211111111111111111111111111111111", "positions_angstrom": [[2.609, 7.785, 8.486], [7.694, 3.392, 11.286], [5.663, 5.964, 8.702], [4.306, 8.141, 6.537], [8.296, 1.01, 6.374], [6.195, 8.444, 11.458], [9.153, 2.721, 11.354], [8.242, 5.737, 7.697], [5.286, 4.387, 8.636], [1.545, 7.395, 12.271], [10.488, 8.053, 6.651], [6.395, 3.799, 7.627], [3.859, 5.694, 11.51], [2.153, 3.563, 5.917], [5.408, 3.715, 10.092], [0.212, 9.478, 10.282], [2.476, 4.84, 11.682], [8.825, 5.439, 6.211], [1.309, 8.537, 9.293], [3.838, 4.085, 7.974], [1.397, 1.892, 9.78], [2.052, 4.359, 10.217], [0.274, 1.742, 6.207], [9.651, 2.88, 12.901], [5.418, 0.653, 10.849], [6.728, 1.001, 6.704], [0.624, 3.317, 6.451], [4.223, 0.291, 11.938], [7.796, 6.9, 9.95], [8.197, 9.473, 10.19], [6.477, 1.127, 8.332], [5.213, 0.607, 9.218], [1.339, 5.772, 12.35], [3.816, 1.405, 8.966], [6.175, 5.544, 11.924], [6.797, 8.0, 7.721], [0.924, 3.404, 9.55], [1.538, 8.068, 6.133], [9.853, 0.628, 8.402], [2.889, 5.972, 6.462], [6.051, 10.086, 6.28], [2.468, 0.712, 9.589], [9.213, 1.187, 10.9], [4.785, 4.361, 5.557], [3.929, 1.34, 13.137], [2.797, 3.664, 12.774], [4.098, 2.9, 13.414], [9.509, 10.435, 9.88], [9.567, 6.902, 5.913], [10.076, 3.632, 10.407], [7.987, 7.813, 13.929], [7.728, 8.127, 10.981], [9.976, 4.324, 5.882], [4.895, 9.647, 8.602], [7.15, 6.618, 8.514], [6.222, 2.207, 5.72], [4.733, 6.346, 13.635], [1.921, 10.022, 8.694], [7.487, 4.775, 5.448], [0.604, 3.731, 8.006], [3.409, 4.463, 6.44], [5.507, 8.925, 7.283], [6.265, 3.812, 6.006], [6.233, 3.972, 11.456], [2.878, 0.132, 11.072], [0.049, 7.833, 8.303], [8.388, 7.565, 12.368], [2.859, 7.511, 6.902], [1.803, 7.778, 10.755], [9.984, 9.557, 6.302], [9.158, 8.821, 14.528], [9.77, 0.587, 6.795], [8.906, 3.673, 22.538], [1.913, 8.924, 22.545], [7.156, 10.338, 23.023], [3.656, 1.278, 24.552], [8.649, 7.066, 20.15], [4.692, 4.362, 16.612], [0.598, 1.146, 18.824], [5.408, 2.425, 24.126], [0.366, 2.445, 17.388], [7.189, 1.873, 16.644], [3.662, 8.969, 24.503], [8.605, 3.602, 20.247], [6.312, 7.36, 20.187], [1.909, 6.202, 22.735], [7.159, 6.529, 24.547], [2.576, 8.747, 16.527], [7.158, 5.088, 23.022], [1.909, 3.674, 22.541], [4.689, 2.9, 17.857], [5.411, 3.671, 22.539], [3.658, 10.337, 23.026], [7.165, 5.275, 20.786], [8.908, 8.922, 22.541], [4.821, 5.994, 19.602], [0.16, 6.528, 24.55], [5.407, 0.95, 22.738], [7.158, 1.279, 24.548], [7.363, 7.936, 17.433], [1.086, 3.184, 15.786], [7.862, 6.579, 14.99], [8.907, 2.426, 24.123], [3.66, 3.72, 24.497], [0.568, 7.621, 20.13], [1.91, 7.673, 24.127], [1.909, 0.952, 22.737], [0.158, 1.28, 24.55], [3.66, 6.527, 24.548], [1.446, 4.884, 18.694], [0.067, 4.783, 20.796], [3.458, 6.803, 15.517], [0.158, 10.339, 23.026], [3.659, 5.088, 23.021], [9.089, 9.084, 20.428], [0.279, 10.155, 20.778], [6.139, 1.684, 18.305], [10.36, 6.122, 19.038], [6.012, 5.633, 17.944], [0.777, 9.883, 14.34], [9.515, 7.157, 17.478], [5.409, 7.674, 24.123], [1.908, 2.425, 24.125], [0.158, 8.97, 24.501], [5.383, 9.266, 20.327], [3.811, 7.74, 19.921], [3.65, 10.131, 20.941], [8.908, 0.949, 22.735], [2.105, 8.85, 20.445], [5.407, 8.922, 22.538], [7.73, 5.979, 16.882], [7.292, 9.924, 20.853], [5.409, 6.2, 22.733], [9.786, 2.09, 19.907], [7.156, 8.971, 24.498], [1.552, 1.487, 14.975], [7.158, 3.722, 24.499], [5.478, 3.261, 12.678], [0.155, 3.721, 24.496], [0.158, 5.089, 23.023], [8.909, 7.674, 24.126], [8.909, 6.201, 22.735], [7.03, 2.579, 19.778], [1.898, 3.835, 20.434], [4.233, 3.322, 14.965], [9.085, 9.351, 18.437], [3.6, 4.864, 20.781], [1.851, 9.772, 18.628], [8.63, 8.253, 17.731], [2.566, 7.394, 16.393], [2.301, 5.361, 17.611], [6.569, 8.62, 13.848], [0.278, 8.072, 12.987], [1.813, 9.574, 17.276], [9.186, 3.22, 14.126], [9.992, 3.952, 14.975], [0.948, 10.45, 16.675], [5.48, 10.4, 18.759], [1.742, 6.652, 17.206], [7.341, 2.91, 15.775], [8.82, 4.821, 18.564], [3.618, 6.98, 14.13], [2.46, 4.428, 16.525], [6.788, 4.155, 16.096], [7.412, 6.563, 20.386], [10.394, 8.914, 13.954], [1.075, 0.273, 15.273], [8.0, 2.729, 14.594], [4.922, 5.912, 12.331], [5.829, 8.846, 12.709], [2.079, 2.076, 19.666], [2.742, 7.661, 13.383], [3.642, 5.557, 18.067], [4.658, 9.514, 12.825]]}, "structure_after_r2SCAN": {"cell_angstrom": [10.5, 10.5, 30.0], "elements": "O O O O O O Si O Si Si Si O O O O O Si Si Si O O O O O O Si Si Si O O O Si O O O O Si O O O O Si O O O O Si Si O O Si Si O O Si O O O O O Si Si Si Si O O O Si O O O Si O O Hf O O Hf Hf Hf O O O Hf O O O O Hf O O O Hf O O Hf O O O O Hf O Hf O O Hf O O O O O O Hf Hf Hf O Hf Hf O O O Hf Hf O Hf O O O Hf O Hf O O O O O O O O Hf Hf O O Hf O O O O B B B O O B B O O O O B O B O O B B B O B B O O O O", "tags": "010001100100101110101101100111011110100001101111011100001100000110101010222211121121122122122121222111221222211122111111122211121211212121222211111111111111111111111111111111", "positions_angstrom": [[2.609, 7.785, 8.486], [7.666, 3.297, 11.279], [5.663, 5.964, 8.702], [4.306, 8.141, 6.537], [8.296, 1.01, 6.374], [6.202, 8.455, 11.356], [9.166, 2.72, 11.272], [8.242, 5.737, 7.697], [5.286, 4.387, 8.636], [1.572, 7.451, 12.291], [10.488, 8.053, 6.651], [6.395, 3.799, 7.627], [3.903, 5.696, 11.506], [2.153, 3.563, 5.917], [5.38, 3.709, 10.1], [0.154, 9.443, 10.297], [2.49, 4.92, 11.678], [8.825, 5.439, 6.211], [1.283, 8.516, 9.272], [3.838, 4.085, 7.974], [1.416, 1.939, 9.83], [1.976, 4.424, 10.268], [0.274, 1.742, 6.207], [9.806, 3.05, 12.742], [5.41, 0.702, 10.819], [6.728, 1.001, 6.704], [0.624, 3.317, 6.451], [4.224, 0.337, 11.892], [7.827, 6.923, 9.931], [8.11, 9.591, 9.965], [6.477, 1.127, 8.332], [5.202, 0.615, 9.185], [1.427, 5.816, 12.523], [3.795, 1.4, 8.944], [6.242, 5.554, 11.849], [6.797, 8.0, 7.721], [0.904, 3.428, 9.538], [1.538, 8.068, 6.133], [9.853, 0.628, 8.402], [2.889, 5.972, 6.462], [6.051, 10.086, 6.28], [2.447, 0.726, 9.584], [9.28, 1.156, 10.95], [4.785, 4.361, 5.557], [3.932, 1.377, 13.111], [2.776, 3.749, 12.829], [4.115, 2.923, 13.392], [9.511, 10.453, 9.846], [9.567, 6.902, 5.913], [9.976, 3.648, 10.251], [8.195, 8.206, 13.681], [7.735, 8.263, 10.798], [9.976, 4.324, 5.882], [4.895, 9.647, 8.602], [7.15, 6.618, 8.514], [6.222, 2.207, 5.72], [4.872, 6.498, 13.541], [1.875, 10.029, 8.726], [7.487, 4.775, 5.448], [0.604, 3.731, 8.006], [3.409, 4.463, 6.44], [5.507, 8.925, 7.283], [6.265, 3.812, 6.006], [6.247, 3.967, 11.432], [2.864, 0.143, 11.072], [0.049, 7.833, 8.303], [8.601, 7.964, 12.141], [2.859, 7.511, 6.902], [1.682, 7.688, 10.734], [9.984, 9.557, 6.302], [9.226, 9.359, 14.28], [9.77, 0.587, 6.795], [9.042, 4.348, 22.017], [2.049, 9.598, 22.024], [7.293, 11.012, 22.502], [3.793, 1.952, 24.031], [8.784, 7.74, 19.65], [4.736, 4.925, 16.243], [0.92, 1.962, 18.135], [5.544, 3.099, 23.605], [1.086, 3.183, 16.716], [7.265, 2.499, 16.342], [3.798, 9.644, 23.982], [8.8, 4.253, 19.749], [6.446, 8.009, 19.693], [2.046, 6.877, 22.214], [7.295, 7.203, 24.026], [2.785, 9.532, 16.068], [7.294, 5.762, 22.5], [2.045, 4.349, 22.019], [4.804, 3.604, 17.643], [5.547, 4.346, 22.018], [3.794, 11.011, 22.505], [7.333, 5.933, 20.294], [9.044, 9.596, 22.02], [4.922, 6.66, 19.125], [0.296, 7.203, 24.028], [5.543, 1.625, 22.216], [7.295, 1.954, 24.026], [7.438, 8.469, 16.891], [1.502, 3.875, 14.912], [8.187, 6.901, 14.628], [9.043, 3.1, 23.602], [3.796, 4.394, 23.976], [0.698, 8.335, 19.59], [2.047, 8.348, 23.606], [2.045, 1.626, 22.216], [0.294, 1.954, 24.029], [3.796, 7.201, 24.027], [1.519, 5.539, 18.123], [0.206, 5.494, 20.301], [3.898, 7.579, 15.361], [0.294, 11.013, 22.504], [3.795, 5.762, 22.5], [9.228, 9.772, 19.881], [0.4, 10.826, 20.307], [6.223, 2.329, 17.979], [10.505, 6.824, 18.511], [6.091, 6.214, 17.536], [0.896, 10.251, 13.928], [9.626, 7.785, 16.986], [5.545, 8.349, 23.602], [2.045, 3.099, 23.604], [0.294, 9.644, 23.98], [5.504, 9.905, 19.818], [3.923, 8.426, 19.4], [3.792, 10.807, 20.437], [9.044, 1.623, 22.214], [2.218, 9.582, 19.917], [5.543, 9.597, 22.017], [7.84, 6.497, 16.5], [7.415, 10.595, 20.346], [5.545, 6.874, 22.212], [10.063, 2.892, 19.196], [7.292, 9.645, 23.976], [1.475, 1.986, 14.363], [7.295, 4.396, 23.978], [5.484, 3.342, 12.709], [0.292, 4.396, 23.975], [0.294, 5.764, 22.501], [9.045, 8.349, 23.605], [9.045, 6.876, 22.214], [7.25, 3.156, 19.415], [2.03, 4.535, 19.886], [4.084, 3.41, 14.937], [9.093, 9.95, 17.912], [3.712, 5.559, 20.321], [2.032, 10.551, 18.124], [8.692, 8.846, 17.189], [2.861, 8.176, 16.056], [2.4, 6.084, 17.079], [6.706, 8.865, 13.678], [0.413, 8.081, 13.214], [1.936, 10.297, 16.78], [9.325, 3.615, 13.866], [10.16, 4.39, 14.632], [0.965, 11.058, 16.184], [5.574, 11.006, 18.249], [1.957, 7.453, 16.805], [7.377, 3.496, 15.418], [8.952, 5.468, 18.087], [3.858, 7.343, 13.969], [2.595, 5.295, 15.893], [6.751, 4.719, 15.668], [7.555, 7.224, 19.884], [10.515, 9.23, 13.805], [1.09, 0.789, 14.749], [8.081, 3.3, 14.287], [5.01, 5.96, 12.257], [5.901, 8.96, 12.582], [2.328, 2.783, 19.206], [2.889, 7.82, 13.197], [3.714, 6.13, 17.664], [4.708, 9.571, 12.759]]}, "run_times": ["melt and quench of 2 cells with the learned potential PET-MAD, 64 runs (174 atoms): 2,327 to 4,877 s each on 4 vCPUs (AMD EPYC, Intel Xeon).", "r²SCAN relaxation, 128 runs (174 atoms): 106 to 581 s each on 16 vCPUs (AMD EPYC, Intel Xeon).", "HSE06 single point, 4 runs (174 atoms): 406 to 969 s each on 16 vCPUs (AMD EPYC, Intel Xeon)."]}